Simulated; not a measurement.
{"material": "amorphous Al₇₁Nb₂₉ oxide", "nominal_atomic_percent": {"Al": 25.45, "Nb": 10.39, "O": 64.16}, "how_its_cells_were_made": "The learned potential PET-MAD-S 1.6 cooled 6 melts of about 100 atoms (starting temperature 3200 to 3800 K) at 70 to 85 K/ps, with its pressure corrected to DFT's, to 45% of their starting temperature, and then to 300 K in a few ps. VASP, in r²SCAN+rVV10 without spin, then relaxed each glass's atoms and volume at 0 K. Springs kept the hot anions from pairing. So fast a quench leaves more disorder than a real glass has, and the composition may really crystallise or unmix.", "cell": "Number 4 of 6. One cell's values scatter about the glass's.", "atoms_in_the_cell": {"Al": 25, "Nb": 11, "O": 65}, "structure": {"method": "A learned potential's quench, last relaxed in r²SCAN+rVV10 by our DFT code.", "cubic_cell_side_angstrom": 10.524, "positions_angstrom": {"Al": [[1.43, 6.89, 10.1], [7.2, 1.38, 5.29], [3.75, 3.71, 6.09], [7.78, 6.06, 0.43], [3.58, 8.03, 5.05], [7.97, 5.03, 2.95], [2.35, 5.39, 1.66], [4.91, 3.41, 9.1], [4.32, 0.58, 3.81], [4.56, 8.81, 2.28], [1.14, 0.41, 3.65], [4.7, 7.01, 10.46], [4.25, 0.41, 6.38], [8.96, 9.74, 2.96], [8.62, 7.33, 5.11], [6.57, 0.89, 1.68], [1.99, 2.77, 3.08], [9.2, 2.11, 2.9], [1.28, 3.64, 10.49], [1.71, 5.26, 4.76], [10.31, 6.93, 2.48], [4.71, 5.77, 3.91], [6.89, 9.18, 0.31], [9.0, 4.06, 5.19], [6.38, 3.86, 6.37]], "Nb": [[5.45, 4.2, 1.47], [0.89, 3.49, 7.09], [10.02, 0.58, 6.59], [6.29, 8.34, 7.39], [9.33, 8.77, 9.29], [2.99, 8.07, 7.89], [6.7, 1.02, 8.62], [9.01, 5.85, 7.9], [1.41, 9.54, 0.82], [8.43, 3.04, 10.37], [2.64, 1.24, 8.76]], "O": [[7.25, 8.25, 5.81], [2.28, 6.54, 8.53], [6.49, 2.17, 7.15], [9.12, 3.75, 3.38], [3.68, 9.87, 4.97], [5.64, 2.43, 2.05], [7.43, 3.1, 5.07], [0.18, 4.71, 5.55], [4.64, 7.83, 6.51], [0.41, 1.96, 3.2], [9.4, 8.13, 3.68], [2.74, 1.17, 3.34], [8.33, 5.72, 4.56], [1.1, 5.33, 0.28], [9.57, 6.99, 6.56], [1.14, 5.9, 3.07], [7.66, 9.81, 1.81], [8.16, 0.41, 6.43], [0.89, 1.49, 7.68], [10.22, 7.11, 9.18], [5.46, 1.1, 5.03], [6.29, 0.36, 10.51], [10.05, 9.92, 10.45], [5.64, 10.24, 7.38], [10.24, 2.92, 0.08], [2.11, 3.15, 8.99], [0.2, 10.05, 2.44], [1.92, 8.68, 9.7], [9.88, 2.54, 6.1], [5.26, 10.42, 2.55], [3.15, 6.29, 4.77], [8.22, 1.83, 1.42], [7.98, 4.62, 6.9], [0.61, 7.75, 1.13], [3.38, 1.99, 6.58], [10.43, 4.47, 8.24], [4.7, 7.69, 3.61], [8.5, 1.57, 9.02], [2.51, 3.68, 4.44], [6.53, 2.9, 9.66], [2.18, 8.12, 6.26], [2.07, 3.52, 1.54], [3.93, 5.01, 2.47], [2.03, 0.68, 10.44], [8.42, 0.76, 3.84], [2.33, 4.59, 6.68], [5.39, 8.38, 0.83], [8.47, 4.97, 9.72], [6.0, 5.88, 0.25], [5.1, 4.47, 5.17], [2.84, 9.28, 1.97], [6.23, 5.39, 2.98], [4.95, 4.14, 7.54], [4.8, 7.8, 8.87], [4.23, 4.08, 0.02], [3.09, 10.2, 7.75], [8.02, 7.82, 0.04], [7.5, 4.23, 1.29], [0.48, 10.45, 5.18], [4.46, 1.66, 9.02], [7.45, 7.0, 8.17], [7.43, 9.49, 8.85], [10.05, 9.6, 7.73], [8.85, 6.18, 1.89], [3.11, 6.72, 0.62]]}}, "density": {"method": "The volume that VASP's r²SCAN+rVV10 gave after the learned potential's quench.", "known_error": "It was 4% from the measured density (root mean square) in 45 oxide glasses and dense films.", "g_per_cm3": 3.9}, "thermal_conductivity": {"method": "Calculated by the harmonic theory of Allen and Feldman, in r²SCAN+rVV10 without spin, by our plane-wave PAW DFT code. That relaxed the cell's atoms again at its volume, to 0.003 eV/Å, and found its force constants by perturbation theory, at 500 eV and Γ. They were interpolated to 4×4×4 wavevectors, with the long-ranged forces of the Born charges. A mode's diffusivity sums its couplings to the others by the heat flux, and we gave that sum's delta function a Gaussian's standard deviation of 1.4 meV, which is four spacings of the lower half of the modes. The modes have Bose–Einstein statistics, and the structure is frozen at every temperature. Anharmonicity, the long free paths of sound waves, any electrons' heat and a film's interfaces are left out.", "known_error": "It usually reads low, and it failed its check on films. For about 55 bulk oxide glasses at room temperature, it gave a median 0.8 of the measured value, and 0.65 to 1.1 for eight in ten. About a quarter of those were measured as diffusivities, which we multiplied by our own heat capacities. For 19 oxide and nitride films the median was 0.8 too, but that range was 0.5 to 1.6, and it predicted the changes between one laboratory's films no better than assuming none. In–Zn and In–Ga–Zn oxides read 0.45 to 0.75, and no oxide of Hf or Zr could be checked. Other temperatures are nearly unchecked, and the cold values can be much lower still, as Si₃N₄'s was at 100 K.", "at_300_k_w_per_m_k": 1.14, "along_x_y_and_z_at_300_k_w_per_m_k": [1.15, 1.15, 1.14], "by_temperature_w_per_m_k": {"100 K": 0.463, "150 K": 0.713, "200 K": 0.902, "250 K": 1.04, "300 K": 1.14, "400 K": 1.28, "500 K": 1.35, "600 K": 1.4}}, "dielectric_response": {"method": "Perturbation theory in r²SCAN+rVV10 by our DFT code, on a shifted 2×2×2 mesh, with the ions' part from the harmonic modes at Γ. One soft mode can dominate that part in a cell.", "known_error": "These weren't themselves checked against measurements. In 356 oxide cells both constants were a median 2% above those of a method in VASP, whose static constant erred by about 25% against measured oxides. That one was 1.6 to 1.8 times too high for five of nine films with much La or Zr, and only 0.4 to 0.6 of the four highest measured constants, those of Nb₂O₅, SrTa₂O₆, LaLuO₃ and a bismuth borate.", "electronic_dielectric_constant": 3.63, "static_dielectric_constant": 13.8, "mean_born_charges_e": {"Al": 3.0, "Nb": 5.49, "O": -2.08}}, "run_times": ["r²SCAN+rVV10 relaxation, perturbation theory with a field and Allen–Feldman sums in our DFT code (101 atoms): 379 s on 16 vCPUs (AMD EPYC)."]}